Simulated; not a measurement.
{"material": "amorphous SiO₂/largely crystalline HfO₂ with an oxide layer of 75% Ba and 25% Sc", "family": "dipole layers between amorphous silica and largely crystalline hafnia", "design": {"dopant": "Ba", "codopant": "Sc", "share": 25}, "added_cations_1e14_per_cm2": {"Ba": 5.44, "Sc": 1.81}, "method": "Learned potentials made this structure. NEP89 quenched the two films, and PET-MAD relaxed them, and then, with every mass set to 25 u, melted the middle of the stack at 5000 K, held it at 3200 K for 4.5 ps, cooled it to 1400 K in 9 ps and then to 100 K, and relaxed it. r²SCAN at 500 eV (PAW, Γ point, dipole correction) then relaxed it for up to 12 steps, towards 0.12 eV/Å. Atoms tagged 0 stayed where the potentials put them, and those tagged 2 moved as one body. The undoped stacks' and crystalline oxides' values were calculated beforehand in the DFT code, with the same PAW files. A threshold shift is the vacuum step of a blank, which is the same stack with a layer of HfO₂, less this stack's.", "check_against_measurements": "This method missed its check: for six elements, differences between mean shifts were 0.32 V off, where 0.25 was allowed and predicting no change gives 0.44. That supports a large change's direction, and not its size. The other quantities are unchecked. No measured shift was compared for Ba. Measured with Sc alone, in other stacks: −0.05 V for a whole film of its oxide, with fixed charge taken out (Adachi et al., ECS Transactions 11(4), 157, 2007).", "limits": "There is no silicon channel, gate metal or fixed charge, and the layer was put at the interface by hand. The potentials have no explicit long-range electrostatics. PET-MAD's energies favour large dipoles more than r²SCAN's do, so it probably exaggerates differences between layers. The slab's free faces can set its gap. The melt's height is fixed by an assumed volume for each oxide, which the added thickness mostly repeats.", "note": "This is one small glass. Its step scatters from glass to glass by 0.6 to 1.2 V, depending on the layer, so only the mean of many is a prediction. A state's shares are as the DFT code divides it among the atoms, and another division would give other shares.", "zero_of_the_shifts": "The blank only adds HfO₂ to HfO₂, which should shift nothing, yet its vacuum step lies 0.26 ± 0.05 V from that of the stack with no layer, for an unknown cause. So the zero of these shifts is unsure by about that much, and those from the blank were mostly more negative than the measured ones.", "threshold_shift_of_all_cells_V": {"mean": -1.13, "standard_error": 0.088, "cells": 126, "mean_from_the_stack_with_no_layer": -0.873}, "r2SCAN": {"vacuum_step_hafnia_less_silica_eV": 2.232, "slab_gap_eV": 1.719, "highest_filled_state_shares": {"Si": 0.0, "O": 0.94, "Hf": 0.04, "Ba": 0.01, "Sc": 0.01}, "lowest_empty_state_shares": {"Si": 0.23, "O": 0.68, "Hf": 0.0, "Ba": 0.09, "Sc": 0.0}, "threshold_shift_V": -4.145, "largest_force_left_eV_per_angstrom": 0.106, "dopants": {"Ba": {"effective_coordination_number": 5.85, "oxygen_bond_angstrom": 2.707, "share_of_its_oxygens_on_Si": 0.52, "share_of_its_oxygens_on_Hf": 0.55}, "Sc": {"effective_coordination_number": 5.16, "oxygen_bond_angstrom": 2.093, "share_of_its_oxygens_on_Si": 0.55, "share_of_its_oxygens_on_Hf": 0.55}}, "Si_O_Si_bridges": 42, "oxygens_on_one_Si": 12, "O_O_bonds": 0}, "structure_from_the_learned_potentials": {"cell_angstrom": [10.5, 10.5, 30.0], "elements": "Si Si O O O O Si Si O Si Si Si O O Si O O O O O Si Si Si O Si Si O O Si Si O Si O O O O O Si Si O O O O O O O O O O O Si O Si O O O Si O O O Si O O O O O O O O Si Si O O O O O O O O Hf Hf O Hf Hf O O Hf O O Hf Hf O O O Hf O O O O O O O Hf O O Hf Hf Hf Hf O O Hf Hf O O O Hf Hf O O O O O O Hf O O Hf Hf O O O O Hf O O Hf O O O Hf O Hf O Ba O Sc Ba O O O O Ba O Ba O O Ba Ba O Sc", "tags": "01010001011101111101010101100000111011110001101110110101101000011001101012222211222222211221121212121111111222211221222111212212121221111122111111111111111111111", "positions_angstrom": [[0.085, 1.847, 6.551], [1.032, 8.095, 9.574], [5.733, 1.923, 9.214], [9.21, 3.727, 15.976], [9.48, 2.924, 5.92], [9.494, 8.159, 6.491], [8.336, 3.964, 6.547], [2.114, 8.356, 12.446], [6.788, 7.422, 6.261], [3.634, 4.338, 11.432], [6.861, 1.968, 10.424], [2.681, 0.746, 13.002], [6.843, 3.628, 5.972], [2.532, 6.493, 15.672], [4.748, 7.22, 11.309], [0.125, 7.594, 15.183], [4.23, 5.778, 10.874], [1.71, 1.406, 11.907], [8.656, 5.58, 6.442], [8.507, 7.658, 13.446], [0.212, 9.227, 6.842], [0.034, 3.58, 15.004], [4.4, 2.756, 8.819], [1.082, 2.889, 16.065], [8.275, 7.118, 6.923], [8.842, 7.068, 9.998], [1.339, 8.666, 11.034], [4.267, 8.167, 5.48], [3.259, 9.254, 6.23], [3.869, 7.798, 8.598], [1.657, 8.867, 6.119], [5.261, 3.991, 6.233], [6.852, 3.301, 11.29], [8.298, 6.055, 11.139], [8.798, 9.254, 15.695], [4.216, 2.88, 5.608], [3.701, 8.052, 12.171], [5.71, 0.542, 12.795], [7.769, 7.329, 12.108], [3.746, 3.333, 10.141], [1.594, 2.156, 6.002], [10.28, 0.24, 6.355], [2.362, 7.375, 9.026], [4.89, 8.04, 9.848], [4.164, 0.56, 12.282], [8.092, 7.309, 8.543], [8.22, 1.576, 9.584], [2.15, 4.378, 11.934], [7.073, 4.502, 13.738], [3.715, 9.208, 7.8], [6.259, 3.496, 12.842], [8.278, 8.388, 10.849], [5.203, 6.975, 6.159], [6.15, 7.274, 12.099], [8.313, 3.641, 8.127], [6.131, 9.852, 13.71], [8.981, 7.811, 15.065], [0.012, 2.103, 8.153], [10.396, 6.945, 9.669], [4.516, 6.73, 7.599], [3.172, 1.799, 6.279], [5.078, 5.465, 5.533], [3.427, 1.845, 7.89], [0.62, 5.01, 14.429], [9.961, 3.379, 10.309], [3.462, 0.288, 5.723], [4.916, 3.97, 7.846], [2.81, 1.355, 14.457], [6.553, 0.617, 11.29], [9.313, 2.744, 9.021], [1.207, 6.475, 14.721], [0.502, 9.185, 8.461], [8.254, 2.457, 20.898], [4.274, 4.31, 22.707], [1.798, 2.555, 24.465], [4.607, 6.06, 24.519], [9.856, 2.553, 24.52], [1.798, 6.058, 24.466], [1.859, 4.293, 18.998], [5.657, 6.215, 18.017], [3.164, 9.557, 22.992], [7.046, 9.559, 24.464], [5.752, 7.806, 24.094], [0.5, 4.302, 24.095], [4.274, 0.808, 22.708], [1.746, 7.808, 22.506], [0.499, 7.804, 24.094], [1.492, 7.676, 18.624], [2.099, 9.683, 13.34], [0.502, 0.803, 24.095], [8.415, 9.556, 22.992], [6.216, 3.052, 16.075], [8.074, 6.175, 20.855], [9.526, 0.805, 22.707], [4.032, 4.302, 20.047], [6.997, 7.804, 22.507], [2.841, 9.458, 20.854], [1.798, 9.555, 24.465], [0.316, 9.985, 20.212], [7.048, 6.059, 24.466], [5.66, 5.652, 20.035], [2.315, 0.036, 18.364], [7.467, 4.364, 20.099], [2.974, 5.783, 20.89], [4.043, 4.829, 18.061], [1.213, 8.207, 20.497], [0.766, 4.482, 20.62], [3.163, 6.06, 22.992], [5.749, 0.806, 24.094], [4.606, 9.556, 24.519], [7.044, 2.555, 24.464], [4.13, 9.594, 18.613], [9.376, 0.974, 19.837], [9.857, 6.054, 24.517], [1.746, 4.307, 22.509], [5.55, 9.409, 20.257], [8.413, 2.553, 22.993], [8.414, 6.054, 22.992], [4.604, 2.56, 24.52], [8.295, 9.489, 20.852], [3.032, 2.698, 20.935], [0.531, 2.194, 20.273], [9.524, 4.302, 22.708], [5.767, 3.083, 20.236], [3.164, 2.559, 22.992], [6.996, 0.806, 22.508], [7.41, 0.806, 19.052], [5.749, 4.308, 24.096], [7.295, 4.62, 15.832], [6.994, 4.308, 22.509], [6.93, 7.719, 18.497], [1.747, 0.809, 22.507], [9.525, 7.805, 22.705], [6.988, 8.06, 20.442], [4.973, 10.037, 16.969], [0.306, 6.396, 20.675], [6.11, 1.054, 20.443], [9.829, 1.465, 17.977], [4.275, 7.808, 22.706], [9.856, 9.554, 24.519], [2.168, 0.886, 20.219], [7.302, 4.858, 18.073], [2.332, 6.085, 17.762], [4.281, 0.942, 19.618], [7.233, 0.738, 16.425], [10.261, 2.737, 13.666], [0.653, 3.048, 11.93], [9.376, 6.848, 18.211], [4.683, 3.953, 12.63], [4.061, 7.552, 17.976], [5.669, 5.884, 16.038], [9.553, 4.291, 19.447], [4.797, 8.223, 15.178], [8.297, 6.563, 15.788], [3.812, 3.456, 15.51], [1.598, 7.064, 13.214], [6.141, 1.987, 13.439], [0.926, 0.166, 16.148], [6.837, 9.741, 9.094], [0.591, 5.406, 17.156], [0.039, 3.472, 17.79]]}, "structure_after_r2SCAN": {"cell_angstrom": [10.5, 10.5, 30.0], "elements": "Si Si O O O O Si Si O Si Si Si O O Si O O O O O Si Si Si O Si Si O O Si Si O Si O O O O O Si Si O O O O O O O O O O O Si O Si O O O Si O O O Si O O O O O O O O Si Si O O O O O O O O Hf Hf O Hf Hf O O Hf O O Hf Hf O O O Hf O O O O O O O Hf O O Hf Hf Hf Hf O O Hf Hf O O O Hf Hf O O O O O O Hf O O Hf Hf O O O O Hf O O Hf O O O Hf O Hf O Ba O Sc Ba O O O O Ba O Ba O O Ba Ba O Sc", "tags": "01010001011101111101010101100000111011110001101110110101101000011001101012222211222222211221121212121111111222211221222111212212121221111122111111111111111111111", "positions_angstrom": [[0.085, 1.847, 6.551], [1.038, 8.12, 9.579], [5.733, 1.923, 9.214], [8.737, 4.085, 15.829], [9.48, 2.924, 5.92], [9.494, 8.159, 6.491], [8.336, 3.964, 6.547], [1.998, 8.505, 12.414], [6.788, 7.422, 6.261], [3.558, 4.37, 11.396], [6.846, 2.028, 10.451], [2.552, 0.957, 12.961], [6.843, 3.628, 5.972], [2.13, 6.687, 15.544], [4.649, 7.252, 11.32], [-0.2, 7.931, 15.098], [4.189, 5.804, 10.84], [1.533, 1.54, 11.86], [8.656, 5.58, 6.442], [8.395, 7.996, 13.318], [0.212, 9.227, 6.842], [-0.423, 3.909, 14.911], [4.4, 2.756, 8.819], [0.628, 3.278, 15.994], [8.275, 7.118, 6.923], [8.82, 7.128, 10.017], [1.338, 8.847, 10.955], [4.267, 8.167, 5.48], [3.259, 9.254, 6.23], [3.869, 7.798, 8.598], [1.657, 8.867, 6.119], [5.261, 3.991, 6.233], [6.767, 3.388, 11.259], [8.256, 6.153, 11.171], [8.474, 9.633, 15.562], [4.216, 2.88, 5.608], [3.556, 8.035, 12.165], [5.604, 0.701, 12.779], [7.662, 7.447, 12.07], [3.701, 3.364, 10.099], [1.594, 2.156, 6.002], [10.28, 0.24, 6.355], [2.362, 7.375, 9.026], [4.84, 8.08, 9.861], [4.062, 0.854, 12.262], [8.092, 7.309, 8.543], [8.21, 1.611, 9.609], [2.067, 4.47, 11.876], [6.906, 4.788, 13.585], [3.715, 9.208, 7.8], [6.163, 3.626, 12.83], [8.196, 8.47, 10.768], [5.203, 6.975, 6.159], [6.058, 7.374, 12.06], [8.313, 3.641, 8.127], [5.905, 9.975, 13.682], [8.667, 8.18, 14.963], [0.012, 2.103, 8.153], [10.382, 6.997, 9.719], [4.516, 6.73, 7.599], [3.172, 1.799, 6.279], [5.078, 5.465, 5.533], [3.427, 1.845, 7.89], [0.142, 5.306, 14.227], [9.936, 3.478, 10.262], [3.462, 0.288, 5.723], [4.916, 3.97, 7.846], [2.54, 1.646, 14.375], [6.488, 0.678, 11.296], [9.313, 2.744, 9.021], [0.79, 6.731, 14.635], [0.502, 9.185, 8.461], [7.669, 2.978, 20.669], [3.635, 4.847, 22.478], [1.158, 3.092, 24.235], [3.967, 6.596, 24.289], [9.217, 3.089, 24.29], [1.159, 6.594, 24.236], [1.263, 4.803, 18.845], [5.085, 6.665, 17.828], [2.524, 10.093, 22.762], [6.407, 10.095, 24.234], [5.112, 8.342, 23.864], [-0.139, 4.839, 23.865], [3.635, 1.344, 22.478], [1.107, 8.344, 22.277], [-0.14, 8.34, 23.864], [0.921, 8.185, 18.395], [2.105, 9.844, 13.28], [-0.137, 1.34, 23.865], [7.775, 10.092, 22.762], [5.753, 3.453, 15.812], [7.478, 6.694, 20.629], [8.887, 1.341, 22.477], [3.444, 4.822, 19.911], [6.358, 8.34, 22.277], [2.233, 9.98, 20.612], [1.158, 10.092, 24.235], [-0.296, 10.486, 19.982], [6.409, 6.595, 24.237], [5.087, 6.168, 19.844], [1.718, 0.542, 18.126], [6.875, 4.858, 19.924], [2.389, 6.364, 20.651], [3.486, 5.28, 17.911], [0.623, 8.73, 20.264], [0.118, 5.007, 20.435], [2.524, 6.596, 22.762], [5.11, 1.343, 23.865], [3.966, 10.093, 24.289], [6.405, 3.092, 24.234], [3.519, 10.074, 18.412], [8.727, 1.432, 19.619], [9.218, 6.59, 24.287], [1.107, 4.843, 22.279], [4.927, 9.906, 20.007], [7.774, 3.09, 22.763], [7.775, 6.591, 22.762], [3.964, 3.096, 24.29], [7.66, 10.018, 20.608], [2.397, 3.219, 20.713], [-0.086, 2.704, 19.881], [8.885, 4.839, 22.478], [5.161, 3.592, 20.045], [2.525, 3.095, 22.762], [6.357, 1.342, 22.278], [6.764, 1.324, 18.845], [5.11, 4.844, 23.866], [6.836, 5.034, 15.724], [6.355, 4.844, 22.279], [6.358, 8.179, 18.268], [1.107, 1.345, 22.277], [8.886, 8.342, 22.475], [6.364, 8.563, 20.214], [4.431, 10.503, 16.805], [-0.29, 6.913, 20.452], [5.463, 1.562, 20.234], [9.174, 1.866, 17.738], [3.636, 8.345, 22.476], [9.217, 10.09, 24.289], [1.564, 1.408, 19.973], [6.724, 5.3, 17.881], [1.754, 6.523, 17.634], [3.654, 1.459, 19.385], [6.771, 1.12, 16.256], [9.934, 2.944, 13.62], [0.506, 3.198, 11.975], [8.815, 7.289, 18.079], [4.563, 3.952, 12.596], [3.5, 8.008, 17.742], [5.2, 6.282, 15.839], [8.953, 4.811, 19.228], [4.276, 8.621, 15.118], [7.874, 6.961, 15.619], [3.324, 3.842, 15.522], [1.266, 7.302, 13.13], [6.181, 2.101, 13.41], [0.36, 0.581, 15.97], [6.754, 9.794, 9.114], [0.051, 5.837, 16.947], [-0.465, 3.835, 17.711]]}, "run_times": ["melt and quench of 2 cells with the learned potential PET-MAD, 64 runs (161 atoms): 2,143 to 4,355 s each on 4 vCPUs (AMD EPYC, Intel Xeon).", "r²SCAN relaxation, 127 runs (161 atoms): 105 to 1,159 s each on 16 vCPUs (AMD EPYC, Intel Xeon).", "HSE06 single point, 4 runs (161 atoms): 403 to 1,160 s each on 16 vCPUs (AMD EPYC, Intel Xeon)."]}